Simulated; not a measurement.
{"material": "amorphous SiO₂/largely crystalline HfO₂ with an oxide layer of Hg", "family": "dipole layers between amorphous silica and largely crystalline hafnia", "design": {"dopant": "Hg", "codopant": null, "share": 50}, "added_cations_1e14_per_cm2": {"Hg": 7.26}, "method": "Learned potentials made this structure. NEP89 quenched the two films, and PET-MAD relaxed them, and then, with every mass set to 25 u, melted the middle of the stack at 5000 K, held it at 3200 K for 4.5 ps, cooled it to 1400 K in 9 ps and then to 100 K, and relaxed it. r²SCAN at 500 eV (PAW, Γ point, dipole correction) then relaxed it for up to 12 steps, towards 0.12 eV/Å. Atoms tagged 0 stayed where the potentials put them, and those tagged 2 moved as one body. The undoped stacks' and crystalline oxides' values were calculated beforehand in the DFT code, with the same PAW files. A threshold shift is the vacuum step of a blank, which is the same stack with a layer of HfO₂, less this stack's.", "check_against_measurements": "This method missed its check: for six elements, differences between mean shifts were 0.32 V off, where 0.25 was allowed and predicting no change gives 0.44. That supports a large change's direction, and not its size. The other quantities are unchecked. No measured shift was compared for Hg.", "limits": "There is no silicon channel, gate metal or fixed charge, and the layer was put at the interface by hand. The potentials have no explicit long-range electrostatics. PET-MAD's energies favour large dipoles more than r²SCAN's do, so it probably exaggerates differences between layers. The slab's free faces can set its gap. The melt's height is fixed by an assumed volume for each oxide, which the added thickness mostly repeats.", "note": "This is one small glass. Its step scatters from glass to glass by 0.6 to 1.2 V, depending on the layer, so only the mean of many is a prediction. A state's shares are as the DFT code divides it among the atoms, and another division would give other shares.", "zero_of_the_shifts": "The blank only adds HfO₂ to HfO₂, which should shift nothing, yet its vacuum step lies 0.26 ± 0.05 V from that of the stack with no layer, for an unknown cause. So the zero of these shifts is unsure by about that much, and those from the blank were mostly more negative than the measured ones.", "r2SCAN": {"vacuum_step_hafnia_less_silica_eV": -0.448, "slab_gap_eV": 0.496, "highest_filled_state_shares": {"O": 0.87, "Si": 0.0, "Hf": 0.02, "Hg": 0.11}, "lowest_empty_state_shares": {"O": 0.45, "Si": 0.01, "Hf": 0.02, "Hg": 0.52}, "threshold_shift_V": -0.904, "largest_force_left_eV_per_angstrom": 1.119, "dopants": {"Hg": {"effective_coordination_number": 2.12, "oxygen_bond_angstrom": 2.088, "share_of_its_oxygens_on_Si": 0.29, "share_of_its_oxygens_on_Hf": 0.65}}, "Si_O_Si_bridges": 45, "oxygens_on_one_Si": 6, "O_O_bonds": 1}, "structure_from_the_learned_potentials": {"cell_angstrom": [10.5, 10.5, 29.0], "elements": "O O O O Si O O Si O Si O Si O O O O O Si Si O O Si Si Si O Si O O O Si O O O Si Si O O O Si O Si O O Si O Si O O Si O O O O O Si O O O O O O Si O Si Si O O O Si O O Si O O Hf O O O O O Hf O Hf Hf O O O Hf Hf O Hf Hf O O Hf Hf O O O O O O O O O Hf O O Hf Hf O O O O O O O Hf O O O Hf Hf Hf O Hf Hf O O O Hf O O O Hf O O O Hf O Hf O Hf O O Hg Hg O O O O Hg Hg Hg Hg Hg O O O Hg", "tags": "1110101011001110101010100111111101010000011100000000000110011100111100011122121222121121222221111111221212212122121121211121112222122112211121221111111111111111", "positions_angstrom": [[2.66, 6.033, 11.523], [7.67, 8.283, 9.668], [9.563, 2.952, 12.029], [5.884, 2.443, 5.541], [0.259, 2.918, 10.918], [0.564, 1.267, 5.456], [6.956, 2.219, 12.109], [8.22, 1.629, 8.341], [8.857, 6.067, 9.411], [3.741, 5.402, 10.52], [4.979, 0.571, 7.306], [3.121, 4.092, 7.724], [7.541, 10.303, 11.374], [0.473, 9.09, 9.9], [1.309, 8.15, 12.275], [8.508, 2.124, 5.301], [9.272, 8.488, 11.788], [9.2, 8.319, 5.918], [1.402, 8.087, 9.04], [8.0, 7.351, 5.312], [5.757, 0.987, 9.903], [5.835, 0.018, 8.559], [7.767, 8.7, 11.236], [1.862, 1.843, 8.818], [3.276, 1.653, 5.672], [4.343, 7.784, 9.115], [8.242, 1.915, 9.911], [3.172, 4.959, 9.074], [0.002, 5.976, 11.663], [1.374, 6.523, 12.371], [10.477, 4.138, 9.884], [0.9, 6.566, 9.277], [7.012, 6.582, 7.589], [10.285, 5.71, 10.072], [3.934, 6.487, 6.21], [2.905, 8.323, 9.606], [9.583, 1.3, 7.538], [5.411, 6.386, 5.516], [4.66, 1.943, 6.49], [0.157, 7.94, 5.269], [6.974, 6.236, 5.988], [0.384, 0.12, 12.142], [3.131, 1.966, 9.816], [8.156, 3.001, 12.905], [1.915, 0.639, 7.726], [9.534, 1.0, 5.934], [1.792, 3.168, 7.856], [2.84, 7.321, 5.351], [8.152, 7.243, 8.549], [7.395, 0.229, 8.153], [2.162, 9.77, 5.465], [4.149, 7.168, 7.652], [7.429, 4.682, 5.669], [3.195, 5.057, 6.436], [1.643, 8.293, 5.848], [3.829, 1.637, 12.403], [4.805, 6.6, 10.15], [9.048, 9.944, 5.667], [7.467, 2.858, 7.583], [6.649, 7.96, 12.115], [4.214, 4.003, 11.214], [7.067, 1.234, 10.845], [4.41, 3.12, 7.58], [1.981, 0.748, 6.081], [3.257, 2.648, 11.314], [0.568, 1.738, 9.816], [5.33, 9.052, 8.957], [1.696, 3.113, 11.703], [7.337, 3.072, 5.975], [9.196, 7.953, 7.521], [1.437, 8.235, 7.445], [0.24, 9.162, 11.535], [7.451, 0.7, 19.857], [0.491, 0.718, 19.976], [2.259, 0.579, 23.303], [0.507, 6.978, 23.728], [4.074, 3.502, 20.098], [2.263, 9.826, 21.719], [7.513, 8.662, 20.002], [5.76, 9.833, 21.716], [9.258, 0.58, 23.301], [5.76, 7.306, 21.916], [9.237, 10.041, 19.577], [5.759, 0.583, 23.3], [4.01, 8.654, 20.108], [9.286, 8.688, 18.063], [5.759, 2.056, 21.91], [7.582, 2.174, 18.464], [7.51, 8.42, 22.199], [7.51, 4.538, 23.673], [5.759, 5.832, 23.304], [0.511, 3.165, 22.201], [4.011, 4.537, 23.676], [0.64, 5.913, 19.562], [7.463, 7.368, 18.339], [0.457, 2.102, 18.52], [7.529, 5.916, 19.838], [1.32, 3.747, 15.748], [3.992, 5.975, 19.958], [0.471, 8.671, 20.024], [0.509, 4.535, 23.673], [9.26, 7.301, 21.907], [2.304, 8.462, 18.163], [7.513, 6.98, 23.726], [5.737, 6.195, 18.097], [7.51, 3.17, 22.199], [2.26, 7.298, 21.913], [1.453, 6.029, 13.884], [4.008, 8.418, 22.203], [9.289, 4.849, 19.549], [7.51, 9.788, 23.674], [0.508, 9.785, 23.67], [7.564, 3.407, 20.087], [2.26, 2.048, 21.912], [9.247, 0.946, 18.044], [3.947, 0.585, 19.537], [4.007, 6.978, 23.731], [5.775, 4.758, 19.577], [9.261, 2.052, 21.912], [1.709, 0.582, 17.827], [4.106, 5.28, 15.039], [2.382, 4.683, 19.548], [4.009, 3.169, 22.201], [4.059, 7.321, 18.507], [6.012, 0.877, 17.749], [2.226, 9.996, 19.549], [2.259, 5.829, 23.305], [5.759, 4.584, 21.718], [4.009, 1.728, 23.727], [4.011, 9.787, 23.676], [2.267, 5.452, 15.655], [7.508, 1.73, 23.725], [9.257, 9.829, 21.716], [2.196, 3.183, 18.194], [5.694, 10.085, 19.572], [9.26, 4.578, 21.715], [0.509, 1.727, 23.731], [7.593, 7.069, 15.073], [0.424, 7.442, 18.261], [5.651, 8.7, 18.114], [9.259, 5.831, 23.299], [9.174, 6.206, 17.973], [0.51, 8.415, 22.198], [2.262, 4.577, 21.72], [7.148, 7.742, 16.236], [5.956, 10.265, 15.958], [9.607, 6.967, 15.306], [8.497, 2.21, 14.305], [9.287, 3.421, 18.103], [2.743, 5.846, 17.711], [7.622, 4.494, 13.258], [2.2, 0.516, 13.217], [5.847, 4.883, 14.147], [6.131, 9.098, 13.728], [10.173, 3.007, 14.998], [4.122, 2.252, 17.949], [0.894, 7.011, 16.268], [6.06, 3.484, 18.012], [0.495, 3.45, 20.088], [2.049, 0.182, 15.779]]}, "structure_after_r2SCAN": {"cell_angstrom": [10.5, 10.5, 29.0], "elements": "O O O O Si O O Si O Si O Si O O O O O Si Si O O Si Si Si O Si O O O Si O O O Si Si O O O Si O Si O O Si O Si O O Si O O O O O Si O O O O O O Si O Si Si O O O Si O O Si O O Hf O O O O O Hf O Hf Hf O O O Hf Hf O Hf Hf O O Hf Hf O O O O O O O O O Hf O O Hf Hf O O O O O O O Hf O O O Hf Hf Hf O Hf Hf O O O Hf O O O Hf O O O Hf O Hf O Hf O O Hg Hg O O O O Hg Hg Hg Hg Hg O O O Hg", "tags": "1110101011001110101010100111111101010000011100000000000110011100111100011122121222121121222221111111221212212122121121211121112222122112211121221111111111111111", "positions_angstrom": [[2.816, 6.026, 11.489], [7.637, 8.261, 9.674], [9.669, 2.848, 11.979], [5.884, 2.443, 5.541], [0.281, 2.957, 10.819], [0.564, 1.267, 5.456], [7.032, 2.149, 12.143], [8.22, 1.629, 8.341], [8.883, 6.095, 9.421], [3.872, 5.383, 10.48], [4.979, 0.571, 7.306], [3.121, 4.092, 7.724], [7.67, 10.244, 11.391], [0.5, 8.877, 10.046], [1.254, 7.833, 12.448], [8.508, 2.124, 5.301], [9.193, 8.219, 11.833], [9.2, 8.319, 5.918], [1.433, 7.994, 9.034], [8.0, 7.351, 5.312], [5.801, 0.916, 9.965], [5.835, 0.018, 8.559], [7.732, 8.617, 11.251], [1.862, 1.843, 8.818], [3.276, 1.653, 5.672], [4.376, 7.772, 9.104], [8.268, 1.894, 9.912], [3.205, 4.932, 9.084], [0.145, 5.728, 11.568], [1.487, 6.211, 12.371], [10.379, 4.047, 9.696], [0.949, 6.456, 9.182], [7.012, 6.582, 7.589], [10.314, 5.626, 9.974], [3.934, 6.487, 6.21], [2.925, 8.262, 9.625], [9.583, 1.3, 7.538], [5.411, 6.386, 5.516], [4.66, 1.943, 6.49], [0.157, 7.94, 5.269], [6.974, 6.236, 5.988], [0.3, -0.296, 12.426], [3.167, 1.948, 9.788], [8.248, 3.03, 12.806], [1.915, 0.639, 7.726], [9.534, 1.0, 5.934], [1.792, 3.168, 7.856], [2.84, 7.321, 5.351], [8.152, 7.243, 8.549], [7.395, 0.229, 8.153], [2.162, 9.77, 5.465], [4.149, 7.168, 7.652], [7.429, 4.682, 5.669], [3.195, 5.057, 6.436], [1.643, 8.293, 5.848], [3.683, 1.695, 12.4], [4.914, 6.576, 10.087], [9.048, 9.944, 5.667], [7.467, 2.858, 7.583], [6.505, 7.974, 12.084], [4.354, 3.972, 11.167], [7.141, 1.17, 10.867], [4.41, 3.12, 7.58], [1.981, 0.748, 6.081], [3.288, 2.728, 11.228], [0.621, 1.658, 9.875], [5.325, 9.056, 8.947], [1.748, 3.276, 11.509], [7.337, 3.072, 5.975], [9.196, 7.953, 7.521], [1.437, 8.235, 7.445], [0.195, 8.795, 11.662], [8.365, 1.294, 19.358], [1.454, 1.325, 19.253], [3.14, 1.157, 22.779], [1.388, 7.556, 23.203], [4.922, 4.07, 19.557], [3.144, 10.404, 21.194], [8.363, 9.261, 19.465], [6.641, 10.411, 21.191], [10.139, 1.158, 22.777], [6.641, 7.884, 21.392], [10.167, 10.67, 19.032], [6.64, 1.161, 22.775], [4.855, 9.229, 19.568], [10.156, 9.27, 17.561], [6.64, 2.634, 21.385], [8.456, 2.76, 17.974], [8.392, 8.998, 21.675], [8.391, 5.116, 23.148], [6.64, 6.411, 22.78], [1.392, 3.744, 21.677], [4.892, 5.115, 23.151], [1.462, 6.523, 19.116], [8.3, 7.966, 17.866], [1.339, 2.821, 17.765], [8.352, 6.532, 19.342], [1.526, 3.666, 15.654], [4.847, 6.56, 19.471], [1.391, 9.272, 19.482], [1.39, 5.114, 23.148], [10.141, 7.879, 21.382], [3.17, 9.091, 17.535], [8.394, 7.558, 23.202], [6.563, 6.78, 17.592], [8.391, 3.748, 21.674], [3.14, 7.877, 21.388], [1.654, 5.543, 13.793], [4.889, 8.996, 21.678], [10.12, 5.45, 19.085], [8.391, 10.366, 23.15], [1.389, 10.363, 23.145], [8.409, 4.011, 19.58], [3.141, 2.627, 21.387], [10.133, 1.578, 17.475], [4.833, 1.158, 18.963], [4.888, 7.556, 23.207], [6.63, 5.337, 19.078], [10.142, 2.63, 21.387], [2.601, 1.146, 17.15], [4.412, 5.352, 14.754], [3.236, 5.271, 19.092], [4.89, 3.747, 21.676], [4.891, 7.883, 18.017], [6.963, 1.414, 17.247], [3.11, 10.592, 19.033], [3.14, 6.407, 22.78], [6.64, 5.162, 21.193], [4.89, 2.307, 23.203], [4.892, 10.365, 23.152], [2.698, 5.384, 15.597], [8.389, 2.308, 23.2], [10.138, 10.407, 21.192], [3.12, 3.948, 17.454], [6.597, 10.666, 19.096], [10.141, 5.156, 21.19], [1.39, 2.305, 23.206], [8.265, 7.423, 14.716], [1.285, 7.995, 17.78], [6.504, 9.286, 17.62], [10.14, 6.41, 22.774], [10.005, 6.81, 17.511], [1.391, 8.993, 21.674], [3.143, 5.156, 21.195], [7.866, 8.347, 15.697], [6.447, 10.704, 15.612], [10.255, 7.24, 14.966], [8.524, 2.433, 14.278], [10.068, 4.058, 17.621], [3.471, 6.45, 17.311], [7.82, 4.568, 12.891], [2.048, 0.56, 12.592], [6.115, 4.974, 13.825], [5.916, 9.192, 13.618], [10.322, 3.058, 14.918], [5.041, 2.865, 17.423], [1.612, 7.202, 15.806], [6.947, 4.068, 17.49], [1.418, 4.015, 19.466], [3.761, 0.233, 15.629]]}, "run_times": ["melt and quench of 2 cells with the learned potential PET-MAD, 64 runs (160 atoms): 2,447 to 7,797 s each on 4 vCPUs (AMD EPYC, Intel Xeon).", "r²SCAN relaxation, 121 runs (160 atoms): 114 to 1,939 s each on 16 vCPUs (AMD EPYC, Intel Xeon).", "HSE06 single point, 3 runs (160 atoms): 553 to 1,151 s each on 16 vCPUs (AMD EPYC, Intel Xeon)."]}